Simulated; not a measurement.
{"formula": "Ti4NbRu", "space_group": "C2/m", "property": "magnetic moments under pressure", "method": {"name": "r²SCAN, from cells of slightly less and more volume with the shape and atoms relaxed, at 0 K", "program": "dft", "known_error": "In our tests of r²SCAN on three strongly magnetic metals, the net moment's fall with pressure was within 12% of the measured one in two of them, but three times too small in YFe₂, and in 29 crystals whose d ln m/d ln V was 1 or more, another meta-GGA found no magnetic order in half, and typically differed by a factor of two in the rest."}, "caution": "Some of these results are doubtful; see the notes after them.", "values": {"log_moment_slope_with_log_volume": null, "hydrostatic_bulk_modulus_GPa": 152}, "structure": {"cell": {"a": 9.544, "b": 4.467, "c": 5.612, "beta": 125.23}, "sites": [["Ti", "4i", 0.3135, 0, 0.6722], ["Ti", "4i", 0.3438, 0, 0.1916], ["Nb", "2a", 0, 0, 0], ["Ru", "2c", 0, 0, 0.5]], "relaxed_in": "r²SCAN", "starting_structure": "a calculated one from the Alexandria database"}, "ground_state": {"method": "r²SCAN", "program": "dft", "energy_above_hull_meV_per_atom": 40, "magnetic_order": "ferromagnetic", "kind_of_order_is_decided_in_this_method": false}, "notes_on_the_results": {"notes": ["With 2% less and more volume (steps of 0.02 in ln V), and the shape and atoms relaxed, in the same magnetic order, the pressure changes by +3.14 and −2.92 GPa, which is a bulk modulus of 152 GPa. Each 1% of volume changes a by 0.31%, b by 0.34% and c by 0.33%, and the angles too.", "The integral of the spin density's size, which is 0.07 μB per atom, changes by −27.98% when squeezed and by +13.16% when stretched. Those make no single slope, as where the spin state changes. The squeezed side alone gives a d ln m/d ln V of 13.99 and the stretched side 6.58, and neither counts as a result.", "The remaining notes are on the crystal's structure and ground state.", "The magnetic order is undecided, since the lowest states are too close to rank with confidence. DFT often gives a metal weak moments that the real one lacks, so this one's may not be real."]}, "run_times": {"this_property": ["r²SCAN relaxation in a fixed cell, 9 runs (6 atoms, 972 k-points, spin-polarised): from 24 s to 81 s (both of those: 3 steps) on 16 vCPUs, summing to 7.1 min."]}}